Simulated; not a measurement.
{"formula": "CeHf3N4", "space_group": "R-3m", "property": "relaxed structure and formation energy", "method": {"name": "r²SCAN", "program": "dft", "known_error": "On compounds other than oxides and halides in our tests, it missed measured formation enthalpies by 0.06 eV per atom and volumes by 1.6% on average."}, "notes": ["A learned potential took the relaxation's first steps, and DFT finished it. No distortion of lower symmetry was looked for, except any that an order of spins or orbitals brings, so the crystal may be unstable against one.", "The values with spin–orbit coupling rest on a further run, with no atom moved. All the others leave it out.", "The hull is built from a list of measured and predicted phases of these elements, in the same method. Most of those were relaxed by a learned potential and then loosely by DFT, which in a few left the potential's cell as it was.", "In our tests the cohesive energies of 22 transition metals missed by 0.4 eV per atom on average, and a compound carries its elements' errors in proportion.", "The states at the Fermi level are averaged over about 0.1 eV.", "A label such as Hf1 counts that element's sites, in the structure's order.", "The formation energy is relative to fcc Ce, hcp Hf and N₂ molecules.", "r²SCAN leaves the 4f electron of trivalent Ce at the Fermi level, which can make an insulator a metal. A partly filled 4f shell has several states in r²SCAN, and a calculation can end in one that is up to 0.1 eV per atom above the lowest."], "values": {"formation_energy_eV_per_atom": -1.894, "energy_above_hull_meV_per_atom": 2, "cohesive_energy_eV_per_atom": 7.17, "band_gap_eV": 0.0, "states_at_fermi_level_per_eV_per_atom": 0.39, "unenhanced_sommerfeld_coefficient_mJ_per_K2_per_mol_of_atoms": 0.91, "density_g_per_cm3": 12.12, "volume_Å3_per_atom": 12.53, "magnetic_order": "none", "formation_energy_with_spin_orbit_eV_per_atom": -1.89, "band_gap_with_spin_orbit_eV": 0.0, "states_at_fermi_level_with_spin_orbit_per_eV_per_atom": 0.39, "dimensions_of_bonding": 3, "is_polar": false, "nearest_neighbours_Å": {"Hf–N": 2.19, "Ce–N": 2.55}, "neighbours": {"Ce": "6 N at 2.55 Å, 6 Ce at 3.24 Å and 6 Hf at 3.42 Å [CeN₆ octahedron, angles 79 to 101°]", "Hf1": "6 N at 2.27 Å and 12 Hf at 3.24 Å [HfN₆ octahedron]", "Hf2": "6 N (3 at 2.19 and 3 at 2.31 Å), 9 Hf at 3.24 Å and 3 Ce at 3.42 Å [HfN₆ octahedron, angles 88 to 96°]", "N1": "6 Hf (3 at 2.27 and 3 at 2.31 Å)", "N2": "3 Hf at 2.19 Å and 3 Ce at 2.55 Å"}, "lowest_mixture_of_other_formulas": [{"formula": "HfN", "space_group": "P6_3/mmc", "share_of_atoms": 0.5, "formation_energy_eV_per_atom": -1.918, "structure_is_from": "OQMD"}, {"formula": "CeHfN2", "space_group": "R-3m", "share_of_atoms": 0.5, "formation_energy_eV_per_atom": -1.874, "structure_is_by_analogy": true}], "energy_above_that_mixture_meV_per_atom": 2}, "structure": {"cell": {"a": 3.238, "c": 33.1}, "sites": [["Ce", "3a", 0, 0, 0], ["Hf", "3b", 0, 0, 0.5], ["Hf", "6c", 0, 0, 0.2467], ["N", "6c", 0, 0, 0.1278], ["N", "6c", 0, 0, 0.3857]], "relaxed_in": "r²SCAN", "before_relaxation": {"source": "a calculated one, made by putting other elements into a structure from the Materials Project or the Crystallography Open Database and relaxing it with the learned potential PET-OMat", "space_group": "R-3m", "cell": {"a": 3.255, "c": 32.932}, "sites": [["Ce", "3a", 0, 0, 0], ["Hf", "3b", 0, 0, 0.5], ["Hf", "6c", 0, 0, 0.2467], ["N", "6c", 0, 0, 0.1278], ["N", "6c", 0, 0, 0.385]]}}, "notes_on_the_results": {"notes": ["Through its 6 N, Ce shares edges with 6 Ce and 6 Hf, and corners with 6 Hf. Through its 6 N, Hf1 shares edges with 12 Hf, and corners with 6 Hf (Hf–N–Hf 178°). Through its 6 N, Hf2 shares edges with 3 Ce and 9 Hf, and corners with 3 Ce and 3 Hf (Hf–N–Hf 178°).", "The HfN in the mixture lies 39 meV per atom below a measured form, which is in space group Fm-3m (COD 1539063).", "Another structure of this formula, one from Alexandria in space group P6_3/mmc, lies 25 meV per atom above the crystal.", "No lower state came from starting with parallel or opposed spins. The first, coarse run had moments, which died in the relaxation."]}, "run_times": {"relaxation_and_ground_state": ["r²SCAN single point, 10 runs: from 7 s (8 atoms, 432 k-points, light settings) to 8.1 min (16 atoms, 196 k-points, spin-polarised, light settings) on 4 vCPUs, summing to 13 min.", "r²SCAN relaxation, 2 runs (8 atoms, 432 k-points, spin-polarised, 7 steps): 4.0 to 5.0 min each on 4 vCPUs (Intel Xeon).", "r²SCAN single point with band energies (8 atoms, 432 k-points, bands at 208 k-points): 32 s on 4 vCPUs (Intel Xeon 6975P-C).", "r²SCAN single point with density of states (8 atoms, 196 k-points, 1,568-point k-mesh for the density of states): 17 s on 4 vCPUs (Intel Xeon 6975P-C).", "r²SCAN+SOC single point with density of states (8 atoms, 196 k-points, 1,568-point k-mesh for the density of states): 71 s on 16 vCPUs (Intel Xeon).", "Together these used 1.8 vCPU-hours."]}}